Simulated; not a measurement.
{"formula": "Hf4Zn3Ga", "space_group": "Pmm2", "property": "optical response and colour of a metal", "method": {"name": "r²SCAN", "program": "dft", "known_error": "In our tests on 21 metals, its reflectance near 633 nm missed the measured one by 4 percentage points in the median, but by 19 to 28 in copper, TiN and AuAl₂, and in an earlier test by 38 in VN."}, "notes": ["The spectrum is that of independent particles, without local fields or spin–orbit coupling. The free electrons' damping isn't calculated, but taken as 0.1 eV. The transitions between bands are smeared by 0.1 eV, and their lifetimes, which would smooth peaks and dips, are left out.", "A reflectance is a flat surface's at normal incidence, and the colour is that of its mirror reflection in daylight. They and ε are means over polarisations. The film is free-standing and has that mean ε, and the sunlight is AM1.5G. The sphere is far smaller than the wavelength, and a value for a range is a mean over photon energy.", "The lowest plasmon is taken as the first energy at which ε₁ rises through zero with an ε₂ under 2, or under 5 if that zero is sharp. The strongest peak of energy loss can lie far higher. Over 8 eV ε₁ often grazes zero, so the plasmon can be many eV wide, and another zero could have counted. Its energy hasn't been tested against measurement."], "structure": {"cell": {"a": 3.326, "b": 4.076, "c": 10.715}, "sites": [["Hf", "1a", 0, 0, 0], ["Hf", "1b", 0, 0.5, 0.3296], ["Hf", "1c", 0.5, 0, 0.5019], ["Hf", "1d", 0.5, 0.5, 0.8278], ["Zn", "1a", 0, 0, 0.7332], ["Zn", "1b", 0, 0.5, 0.5966], ["Zn", "1c", 0.5, 0, 0.2352], ["Ga", "1d", 0.5, 0.5, 0.0964]], "relaxed_in": "r²SCAN", "starting_structure": "a calculated one from the Alexandria database"}, "values": {"unscreened_plasma_energy_of_free_electrons_eV": 4.44, "least_unscreened_plasma_energy_over_polarisations_eV": 2.88, "polarisation_of_plasmon_and_onset": "along a", "lowest_plasmon_eV": 16.6, "interband_onset_eV": null, "reflectance_percent": {"450 nm": 38, "550 nm": 42, "633 nm": 48, "650 nm": 50}, "permittivity_at_633_nm": {"ε1": -0.71, "ε2": 12}, "interband_ε2": {"0.5 eV": 50, "0.75 eV": 29, "1 eV": 22, "1.25 eV": 18, "1.5 eV": 13, "2 eV": 12, "3 eV": 8.8, "5 eV": 11}, "plasmonic_quality_−ε1/ε2_at_633_nm": 0.06, "colour_CIELAB": {"L*": 71, "a*": 3, "b*": 6, "C*": 7}, "sunlight_absorbed_by_an_opaque_piece_percent": 46, "daylight_through_a_10_nm_film_percent": 39, "width_of_hyperbolic_range_eV": 0.0, "absorption_of_a_small_sphere_in_water_um2_per_um3": {"400 to 700 nm": 20, "700 to 1350 nm": 7.5}, "mean_interband_ε2_from_800_to_2500_nm": 24}, "ground_state": {"method": "r²SCAN", "program": "dft", "energy_above_hull_meV_per_atom": 36, "magnetic_order": "none"}, "notes_on_the_results": {"notes": ["The free electrons' plasma energy is 4.44 eV (5.9 along a, 4.0 along b and 2.9 along c). The plasmon is given for light polarised along a, where the crystal conducts best. That polarisation's ε₁ first rises through zero at 2.82 eV, but with an ε₂ of 8.6 that is too damped to count as a plasmon. The lowest zero that is sharp, or has little loss, is the plasmon at 16.60 eV.", "Up to 8 eV, the mean ε₂ of the transitions between bands has a local peak of 11 at 4.7 eV. For light polarised along a, the ε₂ of the transitions between bands is already over 1 at 0.3 eV, the lowest energy that is looked at, so no onset is given. A clear window, in which it stays under 1 just above the plasmon, is looked for only where the plasmon lies under 5 eV.", "At 633 nm, by axis, ε is −4.8 + 10i along a, 2.7 + 18i along b and 0.03 + 9.6i along c. Depending on the polarisation, it reflects 55% along a, 49% along b and 41% along c, a contrast of 13 points by the unrounded values.", "The absorption of a small sphere of it in water has no strong, clear peak between 0.5 and 5 eV, but rises to 42 μm² per μm³ by 5 eV. The sphere's plasmon needs ε₁ near −3.5 and a small ε₂.", "From 1.43 eV to 2.82 eV, ε₁ is negative for one polarisation and positive for another, and that is the widest of several such stretches. But to count as hyperbolic it has to be larger in size than ε₂ in both, and no such range is 0.05 eV wide. Within that stretch it comes nearest at 1.64 eV, where ε is −10 + 12i along a, 7.3 + 13i along b and −3.6 + 14i along c."]}, "run_times": {"this_property": ["r²SCAN single point with independent-particle optics (8 atoms, 420 k-points, 210-point k-mesh for the optics, 143 bands, k·p interpolation between the k-points): 2.5 min on 4 vCPUs (AMD EPYC)."]}}